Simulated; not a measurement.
{"formula": "TlCuZrF7", "space_group": "Cmcm", "property": "relaxed structure and formation energy", "method": {"name": "r²SCAN+U (U = 3 eV on Cu)", "program": "our DFT code", "known_error": "On oxides, oxysalts and halides of mono- and divalent Cu in our tests, each left out of the fit of its elements' energies, it missed measured formation enthalpies by 0.02 eV per atom on average. Its competing phases and elements may have used any of our builds. Put on one zero, their energies agreed within 0.13 meV per atom in nine of ten, but about one magnetic run in fifty ended in another state."}, "notes": ["The values with spin–orbit coupling rest on a further run, with no atom moved and the spins started along c. All the others leave it out. In our tests on six compounds, our DFT code and VASP differed by 0.01 eV per atom on average in the coupling's effect on the formation energy.", "The hull is built from a list of measured and predicted phases of these elements, in the same method. Most of those were relaxed by a learned potential and then loosely by DFT, which in a few left the potential's cell as it was.", "The energies of the metals with a U, and of O₂, F₂ and Cl₂, each have a shift that is fitted to measured formation enthalpies.", "A label such as F1 counts that element's sites, in the structure's order.", "Our list of phases has no other structure of this formula, so none was compared.", "Its gap is called direct or indirect in the zone of the magnetic cell, which is twice as large as the crystal's primitive cell and folds its bands.", "In our tests on five chlorides and bromides, the gap in r²SCAN with a U was up to 1.5 eV too narrow. We have tested no fluoride, whose gap may be several eV too narrow.", "r²SCAN+U can choose the wrong magnetic order, or give one to a crystal that really has none.", "Where Cu is beyond divalent, the gap and the moments can be false: r²SCAN with a U gave both to LaCuO₃, whose films are paramagnetic metals (Wang et al., arXiv:2504.07369, 2025)."], "caution": "Some of these results are doubtful; see the notes after them.", "structure": {"cell": {"a": 6.415, "b": 11.555, "c": 7.949}, "sites": [["Tl", "4a", 0, 0, 0], ["Cu", "4c", 0, 0.3196, 0.25], ["Zr", "4c", 0, 0.6821, 0.25], ["F", "4c", 0, 0.5066, 0.25], ["F", "8f", 0, 0.3059, 0.0057], ["F", "8g", 0.1963, 0.8354, 0.25], ["F", "8g", 0.196, 0.1349, 0.25]], "relaxed_in": "r²SCAN+U (U = 3 eV on Cu)", "before_relaxation": {"source": "a calculated one from the Open Quantum Materials Database", "space_group": "Cmcm", "cell": {"a": 6.459, "b": 10.804, "c": 7.908}, "sites": [["Tl", "4a", 0, 0, 0], ["Cu", "4c", 0, 0.312, 0.25], ["Zr", "4c", 0, 0.6882, 0.25], ["F", "4c", 0, 0.5015, 0.25], ["F", "8f", 0, 0.3017, 0.0071], ["F", "8g", 0.1889, 0.8496, 0.25], ["F", "8g", 0.1928, 0.137, 0.25]]}}, "values": {"formation_energy_eV_per_atom": -2.991, "energy_above_hull_meV_per_atom": 29, "band_gap_eV": 2.76, "gap_is_direct": true, "least_direct_gap_eV": 2.76, "density_g_per_cm3": 5.55, "volume_Å3_per_atom": 14.73, "magnetic_order": "antiferromagnetic", "kind_of_order_is_decided_in_this_method": true, "net_moment_μB_per_formula_unit": 0.0, "formation_energy_with_spin_orbit_eV_per_atom": -2.97, "band_gap_with_spin_orbit_eV": 2.75, "dimensions_of_bonding": 3, "is_polar": false, "nearest_neighbours_Å": {"Cu–F": 1.95, "Zr–F": 2.03, "Tl–F": 2.82}, "neighbours": {"Tl": "8 F (4 at 2.82 and 4 at 3.03 Å) [2 more F at 3.53 Å]", "Cu": "7 F (5 at 1.95 to 2.16 and 2 at 2.48 Å) [distorted CuF₇ pentagonal bipyramid]", "Zr": "7 F (3 at 2.03, 2 at 2.04 and 2 at 2.17 Å) [ZrF₇ pentagonal bipyramid]", "F1 and F2": "1 Zr at 2.03 to 2.04 Å and 1 Cu at 1.95 to 2.16 Å (Zr–F–Cu 171 to 180°)", "F3": "1 Cu at 1.96 Å, 1 Zr at 2.17 Å (Cu–F–Zr 120°) and 2 Tl at 3.03 Å", "F4": "1 Zr at 2.03 Å, 1 Cu at 2.48 Å (Zr–F–Cu 105°) and 2 Tl at 2.82 Å"}, "shortest_distances_of_other_pairs_Å": {"Cu–Zr": 3.58, "Tl–Tl": 3.97}, "lowest_mixture_of_other_formulas": [{"formula": "TlZrF5", "space_group": "P2_1/c", "share_of_atoms": 0.7, "formation_energy_eV_per_atom": -3.509, "structure_is_from": "the Materials Project"}, {"formula": "CuF2", "space_group": "P2_1/c", "share_of_atoms": 0.3, "formation_energy_eV_per_atom": -1.878, "structure_is_from": "the Materials Project"}], "energy_above_that_mixture_meV_per_atom": 29}, "notes_on_the_results": {"notes": ["DFT reaches this structure both by itself and after a learned potential has taken the relaxation's first steps. No distortion of lower symmetry was looked for, except any that an order of spins or orbitals brings, so the crystal may be unstable against one.", "Through its 8 F, Tl shares faces with 2 Tl, edges with 2 Cu and 2 Zr, and corners with 4 Cu and 4 Zr. Through its 7 F, Cu shares edges with 2 Tl and 2 Zr, and corners with 4 Tl and 3 Zr. Through its 7 F, Zr shares edges with 2 Tl and 2 Cu, and corners with 4 Tl and 3 Cu.", "The formation energy is relative to hcp Tl, Cu's fitted energy, ω-Zr (not its usual form) and F₂'s fitted energy.", "Occupations of the d shells' natural orbitals, out of 1 for each spin, with U = 3 eV on Cu: Cu, majority 1.00 × 2, 0.99 × 3 and minority 1.00 × 2, 0.99 × 2, 0.18.", "The electrons with a U may settle in several states, and this is the lowest that a search found in this cell."]}, "run_times": {"relaxation_and_ground_state": ["The learned potential PET-MAD, first guess at the structure, which DFT may not use (20 atoms): 29 s on 4 vCPUs (AMD EPYC).", "Our DFT code, r²SCAN+U single point, 9 runs (20 atoms): from 11 s (36 k-points, light settings) to 40 s (36 k-points, spin-polarised) on 4 vCPUs (Intel Xeon), summing to 4.4 min.", "Our DFT code, r²SCAN+U single point, 9 runs (40 atoms, spin-polarised, light settings): from 6 s (12 k-points) to 43 s (24 k-points) on 16 vCPUs, summing to 2.8 min.", "Our DFT code, r²SCAN+U search for the lowest filling of the orbitals, 2 runs (20 atoms, spin-polarised, light settings): 71 s (16 k-points) and 1.9 min (12 k-points) on 4 vCPUs (Intel Xeon).", "Our DFT code, r²SCAN+U search for the lowest filling of the orbitals (40 atoms, 6 k-points, spin-polarised, light settings): 7 s on 16 vCPUs (AMD EPYC).", "Our DFT code, r²SCAN+U relaxation, 6 runs (spin-polarised): from 5 s (20 atoms, 3×3×3 k-mesh, 2 steps) to 1.9 min (40 atoms, 72 k-points, 2 steps) on 16 vCPUs, summing to 3.0 min.", "Our DFT code, r²SCAN+U single point with band energies, 3 runs (40 atoms, spin-polarised): from 43 s (12 k-points, bands at 14 k-points) to 3.0 min (72 k-points, bands at 38 k-points) on 16 vCPUs, summing to 4.6 min.", "Our DFT code, r²SCAN+U+SOC single point with band energies (40 atoms, 12 k-points, bands at 14 k-points): 41 s on 16 vCPUs (AMD EPYC).", "Together these used 3.5 vCPU-hours."]}}